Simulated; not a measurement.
{"material": "amorphous Y₂Zr₂O₇ on Si₃Ge", "family": "amorphous insulators on silicon, germanium and other cubic channels", "design": {"channel": "Si3Ge", "host": "Zr", "guest": "Y", "share": 0.5, "nitrogen": 0}, "what": "one cell of amorphous Y₂Zr₂O₇", "formula": "Y18Zr18O63", "method": "Quenched from the melt with the learned potential PET-MAD, which also gave the vibrations, and relaxed with its cell in r²SCAN (our DFT code). The gap with vibrations is from one snapshot, so its difference from the gap at rest is noisy. A gap is at Γ. It passes over one filled level for every 20 anions, and up to as many empty ones that are spread over fewer than ten atoms. The optical permittivity is from r²SCAN in VASP.", "check_against_measurements": {"summary": "This method failed its check, against internal photoemission from one group on 12 channels and photoemission from seven groups on silicon. Between channels, a change in the insulator's conduction edge over the channel's valence edge was 0.68 eV off (root mean square), where 0.5 was allowed and predicting no change gives 0.70. A change of insulator was 0.69 eV off for electrons, against 0.64, and 0.87 for holes, against 0.92. Without silica, both were about twice as far off as predicting no change. Against internal photoemission, the conduction edges of insulators other than silica lay 0.5 eV too low on silicon, on average, and 0.5 eV too high on germanium. Barriers for holes were 0.7 eV too high on average, and Al₂O₃'s and HfO₂'s on silicon 0.9 to 2.3 eV too high. Nine of the alloy channels weren't compared, SiGe among them. The channel's gap, which the barrier for electrons subtracts, is unchecked, as are the density, the permittivity and the bonds.", "properties": {}}, "caveats": ["By our own rule, a cell is partly crystallised if its cations' strongest Bragg peak is over half a perfect crystal's. Glassy ones have 0.15 to 0.4 of it, and some lie between.", "The hybrid's gaps of these glasses can miss those of real films by about 2 eV either way. Silica's is 9.9 eV against a measured 8.9 (Afanas'ev and Stesmans, 2000)."], "quench_ps": 13.8, "partly_crystallised": false, "density_g_cm3": 5.039, "optical_permittivity_zz": 4.023, "gap_ev": {"r2scan": 4.3, "hse06": 5.329, "dielectric_dependent_pbe0": 6.072, "dielectric_dependent_pbe0_with_vibrations": 5.85}, "cations": {"Y": {"anions_around": 6.778, "median_bond_angstrom": 2.304}, "Zr": {"anions_around": 5.944, "median_bond_angstrom": 2.108}}, "largest_force_left_ev_angstrom": 0.054, "structure_from_learned_potential": {"lattice_angstrom": [[11.147, 0.0, 0.0], [0.0, 11.147, 0.0], [0.0, 0.0, 11.147]], "sites_fractional": [["O", 0.0992, 0.719, 0.774], ["Y", 0.0427, 0.2532, 0.8576], ["Y", 0.6152, 0.8237, 0.3795], ["O", 0.2805, 0.8983, 0.293], ["O", 0.7323, 0.051, 0.0031], ["O", 0.067, 0.6374, 0.9983], ["O", 0.4303, 0.444, 0.7134], ["Y", 0.7955, 0.983, 0.5774], ["O", 0.9028, 0.8687, 0.7277], ["O", 0.4294, 0.1443, 0.3003], ["Zr", 0.8257, 0.1847, 0.0984], ["O", 0.6859, 0.169, 0.5742], ["O", 0.5222, 0.9036, 0.2221], ["O", 0.9744, 0.5992, 0.4828], ["O", 0.1835, 0.1617, 0.9734], ["Y", 0.892, 0.7058, 0.3194], ["O", 0.875, 0.3436, 0.0383], ["O", 0.3303, 0.4898, 0.9696], ["Zr", 0.5396, 0.8879, 0.6934], ["O", 0.9467, 0.0965, 0.7457], ["O", 0.1882, 0.1939, 0.4812], ["Y", 0.3933, 0.5827, 0.578], ["O", 0.4536, 0.9737, 0.5346], ["O", 0.6817, 0.0146, 0.4046], ["Zr", 0.7827, 0.4259, 0.8908], ["O", 0.8311, 0.8391, 0.9573], ["O", 0.8222, 0.5295, 0.2386], ["O", 0.2124, 0.7043, 0.4921], ["Zr", 0.1375, 0.5446, 0.421], ["Zr", 0.689, 0.4826, 0.3882], ["Y", 0.1721, 0.7588, 0.1258], ["Zr", 0.947, 0.4559, 0.6327], ["O", 0.7414, 0.456, 0.7168], ["O", 0.1066, 0.3804, 0.0277], ["O", 0.1439, 0.9411, 0.5303], ["O", 0.6671, 0.836, 0.5745], ["O", 0.3701, 0.9136, 0.7746], ["Y", 0.1705, 0.5291, 0.8383], ["O", 0.1511, 0.1232, 0.2259], ["O", 0.9515, 0.1021, 0.9834], ["O", 0.5821, 0.5042, 0.2354], ["Zr", 0.2752, 0.3328, 0.0179], ["Y", 0.9897, 0.4927, 0.1251], ["O", 0.4486, 0.2422, 0.5595], ["Zr", 0.0993, 0.0251, 0.0642], ["Zr", 0.0787, 0.1111, 0.6122], ["Y", 0.3341, 0.0844, 0.8722], ["O", 0.0756, 0.3949, 0.3176], ["Zr", 0.5856, 0.1627, 0.9548], ["Zr", 0.2028, 0.2722, 0.3204], ["O", 0.2859, 0.4432, 0.4589], ["Y", 0.4679, 0.5971, 0.8904], ["O", 0.2124, 0.1295, 0.7254], ["O", 0.9659, 0.4371, 0.8207], ["Zr", 0.2461, 0.803, 0.8498], ["Zr", 0.3079, 0.8632, 0.462], ["O", 0.6305, 0.2944, 0.3663], ["O", 0.2701, 0.9569, 0.0513], ["O", 0.484, 0.1869, 0.8071], ["O", 0.6234, 0.4768, 0.9702], ["Zr", 0.5367, 0.1279, 0.4584], ["Y", 0.0371, 0.9965, 0.3509], ["O", 0.5545, 0.7143, 0.7398], ["Zr", 0.942, 0.7195, 0.88], ["O", 0.1272, 0.5018, 0.6261], ["Y", 0.6498, 0.8763, 0.0661], ["O", 0.5816, 0.5084, 0.5313], ["Zr", 0.8459, 0.9917, 0.8566], ["Y", 0.7043, 0.6417, 0.6306], ["O", 0.0259, 0.2887, 0.6424], ["Y", 0.5059, 0.318, 0.2126], ["Y", 0.0254, 0.7617, 0.5951], ["Y", 0.2789, 0.316, 0.634], ["O", 0.0882, 0.8779, 0.9406], ["O", 0.6525, 0.2385, 0.1126], ["O", 0.729, 0.7589, 0.2079], ["O", 0.4206, 0.2087, 0.0464], ["Y", 0.8092, 0.22, 0.4196], ["O", 0.22, 0.3407, 0.824], ["O", 0.9188, 0.8542, 0.4455], ["Zr", 0.6868, 0.5918, 0.1087], ["O", 0.3169, 0.6565, 0.7591], ["O", 0.0357, 0.8936, 0.186], ["O", 0.9378, 0.0929, 0.4912], ["O", 0.085, 0.6344, 0.2583], ["Y", 0.5869, 0.3188, 0.683], ["O", 0.581, 0.7057, 0.0166], ["O", 0.4485, 0.7461, 0.4702], ["O", 0.8293, 0.4028, 0.4866], ["O", 0.6767, 0.9818, 0.7685], ["O", 0.5001, 0.001, 0.0035], ["O", 0.8369, 0.5865, 0.9879], ["O", 0.7316, 0.6582, 0.4307], ["Zr", 0.3982, 0.0134, 0.17], ["O", 0.8902, 0.637, 0.7101], ["O", 0.715, 0.2575, 0.8597], ["O", 0.3133, 0.7264, 0.9888], ["O", 0.3102, 0.3561, 0.2016], ["O", 0.8931, 0.1403, 0.2529]]}, "structure_after_r2scan": {"lattice_angstrom": [[11.151, -0.05, 0.117], [-0.05, 11.444, 0.046], [0.117, 0.046, 10.978]], "sites_fractional": [["O", 0.0959, 0.7035, 0.7737], ["Y", 0.0346, 0.2474, 0.8953], ["Y", 0.6119, 0.8158, 0.377], ["O", 0.2849, 0.9398, 0.3518], ["O", 0.7256, 0.0551, 0.0032], ["O", 0.0718, 0.6117, 0.9993], ["O", 0.4162, 0.4304, 0.7052], ["Y", 0.7999, 0.9793, 0.5494], ["O", 0.9041, 0.8989, 0.7082], ["O", 0.4703, 0.1303, 0.2855], ["Zr", 0.8248, 0.1902, 0.1086], ["O", 0.702, 0.1613, 0.5634], ["O", 0.5092, 0.8744, 0.2186], ["O", 0.9777, 0.6077, 0.5005], ["O", 0.1945, 0.1238, 0.9661], ["Y", 0.896, 0.7116, 0.3122], ["O", 0.8816, 0.3314, 0.0168], ["O", 0.3135, 0.494, 0.9851], ["Zr", 0.5462, 0.8752, 0.6868], ["O", 0.962, 0.1158, 0.7644], ["O", 0.1676, 0.2117, 0.4551], ["Y", 0.4051, 0.5904, 0.5839], ["O", 0.4735, 0.9887, 0.5477], ["O", 0.6821, 0.9957, 0.3868], ["Zr", 0.7796, 0.426, 0.8868], ["O", 0.8375, 0.8429, 0.9509], ["O", 0.8199, 0.5348, 0.235], ["O", 0.2066, 0.7233, 0.5038], ["Zr", 0.1421, 0.5558, 0.4283], ["Zr", 0.6858, 0.4852, 0.3808], ["Y", 0.1726, 0.7393, 0.1173], ["Zr", 0.9422, 0.4576, 0.6281], ["O", 0.7487, 0.4576, 0.7108], ["O", 0.1039, 0.3292, 0.0903], ["O", 0.1386, 0.9494, 0.5653], ["O", 0.6777, 0.8305, 0.5737], ["O", 0.3516, 0.906, 0.7417], ["Y", 0.1713, 0.5157, 0.8228], ["O", 0.1171, 0.096, 0.2202], ["O", 0.948, 0.0892, 0.0042], ["O", 0.5777, 0.5063, 0.2284], ["Zr", 0.2789, 0.3316, 0.023], ["Y", 0.9876, 0.4795, 0.1384], ["O", 0.4606, 0.2479, 0.5359], ["Zr", 0.0977, 0.9994, 0.0658], ["Zr", 0.0665, 0.1291, 0.6051], ["Y", 0.3286, 0.09, 0.8237], ["O", 0.0644, 0.4168, 0.332], ["Zr", 0.5817, 0.1669, 0.9534], ["Zr", 0.1394, 0.2651, 0.2813], ["O", 0.3043, 0.4839, 0.4539], ["Y", 0.4632, 0.5997, 0.9017], ["O", 0.2203, 0.163, 0.6877], ["O", 0.97, 0.4295, 0.8155], ["Zr", 0.2448, 0.7892, 0.8374], ["Zr", 0.3099, 0.8816, 0.5147], ["O", 0.6503, 0.3021, 0.3649], ["O", 0.2566, 0.9217, 0.107], ["O", 0.4899, 0.1804, 0.7943], ["O", 0.6244, 0.4882, 0.9638], ["Zr", 0.5585, 0.125, 0.45], ["Y", 0.0738, 0.9659, 0.3625], ["O", 0.5521, 0.7024, 0.7376], ["Zr", 0.9438, 0.709, 0.8939], ["O", 0.1307, 0.4762, 0.6192], ["Y", 0.6438, 0.8794, 0.0605], ["O", 0.5823, 0.5105, 0.5335], ["Zr", 0.8432, 0.9931, 0.851], ["Y", 0.7094, 0.6398, 0.627], ["O", 0.9716, 0.288, 0.5961], ["Y", 0.5059, 0.3148, 0.2177], ["Y", 0.0186, 0.7715, 0.6031], ["Y", 0.2897, 0.3246, 0.586], ["O", 0.0972, 0.8516, 0.9455], ["O", 0.6577, 0.2466, 0.1095], ["O", 0.7308, 0.7613, 0.198], ["O", 0.441, 0.2572, 0.0299], ["Y", 0.8405, 0.2504, 0.4415], ["O", 0.2054, 0.3317, 0.8527], ["O", 0.9249, 0.8496, 0.4435], ["Zr", 0.6862, 0.5988, 0.1056], ["O", 0.3158, 0.6436, 0.7601], ["O", 0.0312, 0.8648, 0.1954], ["O", 0.9499, 0.0841, 0.4693], ["O", 0.0852, 0.6319, 0.2615], ["Y", 0.5825, 0.323, 0.6754], ["O", 0.5826, 0.7106, 0.0109], ["O", 0.4528, 0.7673, 0.508], ["O", 0.823, 0.4332, 0.4856], ["O", 0.67, 0.9687, 0.7772], ["O", 0.4828, 0.0164, 0.0155], ["O", 0.8401, 0.5808, 0.9912], ["O", 0.728, 0.6613, 0.4229], ["Zr", 0.3961, 0.9958, 0.1875], ["O", 0.8785, 0.6546, 0.7309], ["O", 0.7018, 0.2693, 0.8507], ["O", 0.3247, 0.7331, 0.9789], ["O", 0.3009, 0.315, 0.2187], ["O", 0.911, 0.2289, 0.2556]]}, "run_times": ["r²SCAN and HSE06 on the channel's crystal in our DFT code (8 atoms): 120 s on 16 vCPUs (Intel Xeon).", "melt, quench and vibrations of the glass with PET-MAD, 6 runs (99 atoms): 1,968 to 2,516 s each on 4 vCPUs (AMD EPYC).", "r²SCAN relaxation of the glass in our DFT code, 6 runs (99 atoms): 97 to 996 s each on 16 vCPUs (AMD EPYC, Intel Xeon).", "levels of the glass in our DFT code, once with HSE06 and twice with dielectric-dependent PBE0, 6 runs (99 atoms): 216 to 471 s each on 16 vCPUs (AMD EPYC, Intel Xeon).", "melt and quench of the insulator on the channel with PET-MAD, 10 runs (214 atoms): 578 to 1,156 s each on 16 vCPUs (AMD EPYC, Intel Xeon).", "r²SCAN relaxation of the stack in our DFT code, 10 runs (214 atoms): 105 to 393 s each on 16 vCPUs (AMD EPYC, Intel Xeon)."]}